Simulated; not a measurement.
{"formula": "RbUSe2F", "space_group": "P2_1/m", "property": "orbital make-up of the electronic states", "method": {"name": "r²SCAN+rVV10, with Löwdin's projections of the states", "program": "our DFT code", "known_error": "In our tests on 61 crystals, our DFT code and VASP agreed within 0.05 eV on a centre and 1 point on a share nine times in ten, but another choice of orbitals often changes a share by 10 to 60% of itself, and typically moves a centre by 0.1 eV, or by 0.3 for an early metal's d and 0.7 for a metal's p."}, "notes": ["Our DFT code projects the states on free atoms' orbitals, made orthogonal by Löwdin's method, and our own script averages over energy, so counts and shares are approximate.", "A shell's centre is the mean energy of the middle 80% of its filled states, over all its element's atoms, and its marks are the means around their 10% and 90% points. Its count includes its share of the bonds, so a formally empty shell has one too.", "What a shell has below the lowest energy that is counted, as in the 2s bands of N, O and F, is left out, so its count can be short.", "Energies are from the valence-band top, and states are counted down to −12 eV, or −17 for Rb 4p. A shell may have gaps between its marks, so its centre is a mean and needn't be a level. Weight in a distant band can pull a mark far out, and the centre too.", "In reality the 5f states of U are much changed by spin–orbit coupling and by correlation, which are left out, so their figures are only a rough guide.", "The shares of the highest filled and the lowest empty state are means over any states that are degenerate with them. Those within 0.3 eV can differ, since a flatter band nearby can outweigh that state.", "The rest of the states lies in shells that aren't named, such as most elements' outer s, or in no orbital, as between the atoms. Most metals' empty p shells aren't projected on, so their neighbours' counts and shares take in part of that weight.", "The d shell of U is wide enough to take in part of the neighbours' states, so its weight in the filled states can be too high.", "These states are calculated without spin–orbit coupling, which would split Rb 4p and Se 4p.", "The remaining notes are on the crystal's structure and ground state.", "A partly filled 5f shell has several states in r²SCAN, and a calculation can end in one that is up to 0.1 eV per atom above the lowest, with another gap and another ranking of the magnetic orders.", "The ground state's moments on uranium are the spins alone, without the orbital moments that spin–orbit coupling brings. The real moments on uranium, and their order, may be quite different, or they may vanish.", "r²SCAN puts the filled 5f levels of uranium too high and the empty ones too low, so the real gap may be much wider than r²SCAN's.", "With spin–orbit coupling a gap in r²SCAN+rVV10 is usually too narrow, so it needn't be nearer the real one than the gap without.", "r²SCAN+rVV10 can choose the wrong magnetic order, or give one to a crystal that really has none."], "values": {"filled_shells": {"Rb 4p": {"electrons_per_atom": 6.0, "centre_eV": -10.98, "lower_mark_eV": -11.1, "upper_mark_eV": -10.9}, "U 6d": {"electrons_per_atom": 1.8, "centre_eV": -3.28, "lower_mark_eV": -6.2, "upper_mark_eV": -1.9}, "U 5f": {"electrons_per_atom": 2.8, "centre_eV": -0.96, "lower_mark_eV": -3.2, "upper_mark_eV": -0.2}, "Se 4p": {"electrons_per_atom": 4.6, "centre_eV": -2.37, "lower_mark_eV": -3.5, "upper_mark_eV": -1.6}, "F 2p": {"electrons_per_atom": 5.4, "centre_eV": -6.18, "lower_mark_eV": -6.4, "upper_mark_eV": -6.0}}, "shares_within_0.3_eV_of_the_valence_band_top_percent": {"U 5f": 80, "Se 4p": 14, "U 6d": 5, "the rest": 2}, "shares_within_0.3_eV_of_the_conduction_band_bottom_percent": {"U 5f": 85, "Se 4p": 6, "U 6d": 5, "F 2p": 1, "the rest": 2}, "shares_of_the_highest_filled_state_percent": {"U 5f": 78, "Se 4p": 19, "U 6d": 2, "the rest": 1}, "shares_of_the_lowest_empty_state_percent": {"U 5f": 86, "U 6d": 6, "Se 4p": 5, "F 2p": 2, "the rest": 2}}, "structure": {"cell": {"a": 7.76, "b": 4.251, "c": 9.263, "beta": 106.3}, "sites": [["Rb", "2e", 0.2029, 0.25, 0.3136], ["U", "2e", 0.3142, 0.25, 0.8244], ["Se", "2e", 0.675, 0.25, 0.3702], ["Se", "2e", 0.6959, 0.25, 0.9632], ["F", "2e", 0.0316, 0.25, 0.7573]], "relaxed_in": "r²SCAN+rVV10", "starting_structure": "a calculated one from the Alexandria database"}, "ground_state": {"method": "r²SCAN+rVV10", "program": "our DFT code", "energy_above_hull_meV_per_atom": 0, "magnetic_order": "antiferromagnetic"}, "notes_on_the_results": {"notes": ["The highest energy at which Rb 4p holds most of the states is −10.81 eV, and the next band begins 4.25 eV above that."]}, "run_times": {"this_property": ["Our DFT code, r²SCAN+rVV10 single point with density of states (10 atoms, 112 k-points, 728-point k-mesh for the density of states, spin-polarised): 3.9 min on 16 vCPUs (Intel Xeon)."]}}